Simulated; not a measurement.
{"formula": "Sc2Ti2O5S2", "space_group": "I4/mmm", "property": "band gap", "method": {"name": "HSE06, without phonons or spin–orbit coupling, but for the values that name the coupling", "program": "dft", "known_error": "In our tests on 150 semiconductors to which it gave 1 to 4 eV, HSE06 missed the measured gap by 0.3 eV on average, and was up to about 1 eV too narrow in ionic ones."}, "structure": {"cell": {"a": 3.661, "c": 22.464}, "sites": [["Sc", "4e", 0, 0, 0.3312], ["Ti", "4e", 0, 0, 0.0803], ["O", "2a", 0, 0, 0], ["O", "8g", 0, 0.5, 0.1046], ["S", "4e", 0, 0, 0.2088]], "relaxed_in": "r²SCAN", "starting_structure": "a calculated one from the Alexandria database"}, "values": {"band_gap_eV": 1.6, "gap_type": "direct", "valence_top_at": "Γ", "conduction_bottom_at": "Γ", "least_direct_gap_eV": 1.6, "band_gap_with_spin_orbit_eV": 1.56}, "ground_state": {"method": "r²SCAN", "program": "dft", "energy_above_hull_meV_per_atom": 64, "band_gap_eV": 0.85, "magnetic_order": "none"}, "notes_on_the_results": {"notes": ["The gap with spin–orbit coupling is HSE06's, less the 0.04 eV that the coupling takes from the gap in r²SCAN on this structure."]}, "run_times": {"this_property": ["HSE06 single point (11 atoms, 144 k-points): 15 s on 16 vCPUs (AMD EPYC).", "r²SCAN+SOC single point with band energies (11 atoms, 128 k-points, with a search for the band edges over many further k-points): 13 s on 16 vCPUs (AMD EPYC).", "Together these used 7.5 vCPU-minutes.", "Of these, the runs added for a study of the band edges with spin–orbit coupling (methods run: r²SCAN+SOC) used 3.5 vCPU-minutes.", "A calculation may also rest on runs that weren't added for it."]}}